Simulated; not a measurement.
{"formula": "Mn2CoAu", "space_group": "P4/mmm", "property": "orbital make-up of the electronic states", "method": {"name": "r²SCAN, with Löwdin's projections of the states", "program": "our DFT code", "known_error": "In our tests on 61 crystals, our DFT code and VASP agreed within 0.05 eV on a centre and 1 point on a share nine times in ten, but another choice of orbitals often changes a share by 10 to 60% of itself, and typically moves a centre by 0.1 eV, or by 0.3 for an early metal's d and 0.7 for a metal's p."}, "notes": ["Our DFT code projects the states on free atoms' orbitals, made orthogonal by Löwdin's method, and our own script averages over energy, so counts and shares are approximate.", "A shell's centre is the mean energy of the middle 80% of its filled states, over all its element's atoms, and its marks are the means around their 10% and 90% points. Its count includes its share of the bonds, so a formally empty shell has one too.", "Energies are from the Fermi level, and states are counted down to −12 eV. A shell may have gaps between its marks, so its centre is a mean and needn't be a level. Weight in a distant band can pull a mark far out, and the centre too.", "Densities of states are of both spins, and are converged to about 5%, except beside narrow peaks and in dips. Those at the Fermi level are averaged over about 0.1 eV, so beside a steep edge they take in its tail.", "These states are calculated without spin–orbit coupling, which would split Au 5d.", "The remaining notes are on the crystal's structure and ground state.", "r²SCAN puts the magnetic metals Cr, Fe and Co too low in energy beside many of their compounds, so one that has been made can seem unstable, most of all where that element is among its competing phases.", "r²SCAN can give a metal moments that are too large, or that the real one lacks, and can choose the wrong order.", "r²SCAN's large moments on Mn made several metals' volumes over 5% too large in our tests."], "caution": "Some of these results are doubtful; see the notes after them.", "values": {"filled_shells": {"Mn 3d": {"electrons_per_atom": 5.6, "centre_eV": -2.65, "lower_mark_eV": -4.9, "upper_mark_eV": -1.2}, "Co 3d": {"electrons_per_atom": 7.9, "centre_eV": -1.99, "lower_mark_eV": -3.9, "upper_mark_eV": -0.9}, "Au 5d": {"electrons_per_atom": 9.7, "centre_eV": -5.26, "lower_mark_eV": -6.4, "upper_mark_eV": -3.0}}, "states_at_the_fermi_level_per_eV_per_atom": 0.31, "mean_states_per_eV_per_atom_in_ranges_from_the_fermi_level": {"−1.5 to 0 eV": 0.97, "−0.3 to 0 eV": 0.27, "0 to 0.3 eV": 0.33, "0 to 1.5 eV": 0.4}, "shares_at_the_fermi_level_percent": {"Mn 3d": 30, "Co 3d": 17, "Au 5d": 5, "the rest": 48}, "states_at_the_fermi_level_per_eV_per_atom_of_its_element": {"Mn 3d": 0.19, "Co 3d": 0.21, "Au 5d": 0.065}}, "structure": {"cell": {"a": 3.096, "c": 5.945}, "sites": [["Mn", "2g", 0, 0, 0.2254], ["Co", "1c", 0.5, 0.5, 0], ["Au", "1d", 0.5, 0.5, 0.5]], "relaxed_in": "r²SCAN", "starting_structure": "a calculated one from the Alexandria database"}, "ground_state": {"method": "r²SCAN", "program": "our DFT code", "energy_above_hull_meV_per_atom": 14, "magnetic_order": "antiferromagnetic"}, "notes_on_the_results": {"notes": ["Within 1.5 eV of the Fermi level the density of states, per eV and atom and averaged over about 0.1 eV, is highest (1.96) at the lower end of that range. Within 1.5 eV of the Fermi level it is lowest (0.24) at −0.30 eV.", "The rest of the states lies in shells that aren't named, such as most elements' outer s, or in no orbital, as between the atoms. At the Fermi level it is so large that the named shells are a poor description. Most metals' empty p shells aren't projected on, so their neighbours' counts and shares take in part of that weight."]}, "run_times": {"this_property": ["Our DFT code, r²SCAN single point with density of states (8 atoms, 363 k-points, 2,646-point k-mesh for the density of states, spin-polarised): 24 s on 16 vCPUs (AMD EPYC)."]}}